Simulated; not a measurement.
{"formula": "Sr6Fe(CN2)2N3", "space_group": "P2_12_12", "property": "Bader charges", "method": {"name": "r²SCAN, with Bader's analysis of the density", "program": "our DFT code", "known_error": "In our tests on over 100 crystals, our DFT code's and VASP's mean charges of an element differed by 0.01 e in the median, and by about 0.3 e at most, in perchlorates, where our DFT code's match a calculation with all the electrons."}, "notes": ["Sites are numbered by element in the order of the structure's list, and are given only where an element's atoms differ by 0.05 e or more.", "A Bader charge is not an oxidation state: in a salt it's usually smaller, and in an alloy it also counts how the atoms share the space.", "Our own script averages the atoms' charges, and gives any maximum of the density on a bond between two like atoms of a non-metal or metalloid to those atoms.", "The remaining notes are on the crystal's structure and ground state.", "r²SCAN can choose the wrong magnetic order, or give one to a crystal that really has none."], "caution": "The crystal's structure or ground state is in some doubt; see the notes after the results.", "structure": {"cell": {"a": 9.91, "b": 14.722, "c": 3.851}, "sites": [["Sr", "4c", 0.0712, 0.3903, 0.4457], ["Sr", "4c", 0.099, 0.8333, 0.9858], ["Sr", "4c", 0.244, 0.5572, 0.9459], ["Fe", "2a", 0, 0, 0.5181], ["C", "4c", 0.2266, 0.2195, 0.6794], ["N", "2b", 0, 0.5, 0.9384], ["N", "4c", 0.1333, 0.2484, 0.8591], ["N", "4c", 0.1681, 0.9448, 0.5221], ["N", "4c", 0.1712, 0.6922, 0.4713]], "relaxed_in": "r²SCAN", "starting_structure": "a measured one from the Crystallography Open Database"}, "values": {"mean_charges_e": {"Sr": 1.47, "Fe": 0.19, "C": 1.58, "N": -1.74}, "charges_of_unlike_sites_e": {"Sr1": 1.48, "Sr2": 1.49, "Sr3": 1.44, "N1": -1.99, "N2": -1.63, "N3": -1.82, "N4": -1.64}, "mean_basin_volumes_Å3": {"Sr": 18.5, "Fe": 23.0, "C": 6.3, "N": 19.1}}, "ground_state": {"method": "r²SCAN", "program": "our DFT code", "energy_above_hull_meV_per_atom": 0, "magnetic_order": "antiferromagnetic", "kind_of_order_is_decided_in_this_method": false}, "notes_on_the_results": {"notes": ["The remaining notes are on the crystal's structure and ground state.", "Without a U, the gap in r²SCAN of a compound with moments on an open d shell can be several times too narrow."]}, "run_times": {"this_property": ["Our DFT code, r²SCAN single point with Bader charges (64 atoms, 40 k-points, spin-polarised): 5.4 min on 16 vCPUs (AMD EPYC)."]}}